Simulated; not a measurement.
{"formula": "Cs3CeF6", "space_group": "Fm-3m", "property": "electric field gradients and quadrupole couplings", "method": {"name": "r²SCAN+U (U = 1 eV on Ce)", "program": "dft", "known_error": "In our tests on 74 crystals, none a known magnet or with a U, 83 quadrupole couplings lay typically 10% from the measured ones, but small ones can be far off, and in four salts with nearly degenerate d orbitals Fe's Mössbauer splittings were mostly 1.6 to 3 times too large."}, "notes": ["The gradients are for atoms at rest. Vzz is the tensor's principal value of largest size. A site's number counts its element's sites in the structure's order.", "Spin–orbit coupling is left out, which can move the gradients at and beside Ce. In our tests it moved some heavy elements' by next to nothing, and Bi's in Bi₂Se₃ by over half.", "The gradients are those of the magnetic state, whose order, uneven filling of the orbitals or slight distortion can give a site a gradient or an asymmetry that the structure's symmetry forbids. Where it makes a site's atoms differ, the largest is given.", "The remaining notes are on the crystal's structure and ground state.", "A real form can lie above another if it is made at high pressure or temperature. DFT can also misrank two forms, as r²SCAN puts rutile above anatase, and hcp Co above bcc.", "In our tests on UO₂, CeO₂ and CeF₃, the gap in r²SCAN+U was about 1 to 3 eV too narrow (against the measured gaps in Chen and Kaltsoyannis, J. Phys. Chem. C 126, 11426, 2022; Lukens et al., Chemical Science, 2023; and Itoh et al., Journal of Luminescence, 2009).", "r²SCAN+U can choose the wrong magnetic order, or give one to a crystal that really has none."], "caution": "The crystal's structure or ground state is in some doubt; see the notes after the results.", "values": {"sites": {"Cs1": {"Vzz_1e21_V_per_m2": 0.0}, "Cs2": {"Vzz_1e21_V_per_m2": 0.0}, "Ce": {"Vzz_1e21_V_per_m2": 0.0}, "F": {"Vzz_1e21_V_per_m2": -1.45, "asymmetry": 0.0, "Vzz_axis": "along ⟨100⟩ (towards a neighbouring Ce)"}}}, "structure": {"cell": {"a": 10.177}, "sites": [["Cs", "4a", 0, 0, 0], ["Cs", "8c", 0.25, 0.25, 0.25], ["Ce", "4b", 0.5, 0.5, 0.5], ["F", "24e", 0.2755, 0, 0]], "relaxed_in": "r²SCAN+U (U = 1 eV on Ce)", "starting_structure": "a calculated one from the Materials Project"}, "ground_state": {"method": "r²SCAN+U", "program": "dft", "energy_above_hull_meV_per_atom": 65, "magnetic_order": "ferromagnetic", "kind_of_order_is_decided_in_this_method": false}, "notes_on_the_results": {"notes": ["Among the atoms of F, Vzz lies along 3 different directions.", "By Löwdin's projections, F's p orbital along the axis of Vzz holds 1.85 electrons, and the two across it 1.88 each on average. These counts move charge from anions to cations, so they compare only between sites with like neighbours, and to about 0.03 electron. In our tests an imbalance of under 0.2 electron followed the gradient poorly.", "The remaining notes are on the crystal's structure and ground state.", "Another structure of this formula, one built by analogy with a form of Cs₃LaBr₆, in space group P2_1/c, lies 55 meV per atom below the crystal.", "The magnetic order is undecided, since the lowest states are too close to rank with confidence. The spins lie 7.2 Å or more apart and hardly couple, so they would be paramagnetic at all but the lowest temperatures.", "The electrons with a U may settle in several states, and this is the lowest that a search found in this cell."]}, "run_times": {"this_property": ["r²SCAN+U single point with electric field gradients (10 atoms, 6×6×6 k-mesh, spin-polarised): 32 s on 4 vCPUs (AMD EPYC).", "r²SCAN+U single point (10 atoms, 6×6×6 k-mesh, spin-polarised): 46 s on 4 vCPUs (AMD EPYC).", "Together these used 5.2 vCPU-minutes."]}}